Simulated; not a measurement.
{"formula": "YSe", "space_group": "Fm-3m", "property": "surface energy and work function", "of": {"face": "(1 1 0)", "termination": "YSe, with YSe at 2.04 Å beneath it as cut"}, "method": {"name": "r²SCAN on a slab", "program": "dft", "known_error": "In our r²SCAN tests, work functions were 0.2 eV too low on average and up to 0.7 (37 faces of 16 crystals), and five elements' mean surface energies within 21% of measurement; compounds' are untested."}, "notes": ["The surface stress is rough: in our test on one face of a metal, it went from 0.8 to 1.9 N/m with the mesh and the thickness.", "The cut breaks 17.1 Y–Se (2.88 Å) bonds per nm², for the two new faces together.", "The slab is bare and stoichiometric. A learned potential (PET-OMat) chose its cut and starting positions, from which r²SCAN relaxed it. A reconstruction may have been missed, and no other thickness was tried."], "values": {"surface_energy_J_per_m2": 0.94, "work_function_eV": 2.82, "tensile_surface_stress_averaged_over_directions_N_per_m": 1.2, "outer_atoms_move_out_from_slab_middle_A": {"Y": -0.23, "Se": 0.12}}, "structure": {"cell": {"a": 5.76}, "sites": [["Y", "4a", 0, 0, 0], ["Se", "4b", 0.5, 0.5, 0.5]], "relaxed_in": "r²SCAN", "starting_structure": "a measured one from the Crystallography Open Database", "slab": {"atoms": 16, "thickness_A": 16.3, "surface_cell": {"a": 4.07, "b": 5.76, "gamma": 90.0}}}, "ground_state": {"method": "r²SCAN", "program": "dft", "energy_above_hull_meV_per_atom": 0, "magnetic_order": "none"}, "notes_on_the_results": {"notes": ["Another cut of this face gives 0.81 J/m²."]}, "run_times": {"this_property": ["The learned potential PET-OMat, first guess at the structure, which DFT may not use (2 atoms): 10 s on 4 vCPUs (Intel Xeon).", "The learned potential PET-OMat, screening and relaxations of candidate slabs, 3 runs (at most 112 atoms): from 14 s (1 face) to 37 s (7 faces) on 16 vCPUs, summing to 71 s.", "r²SCAN relaxation in a fixed cell, 5 runs (cell with vacuum): from 10 s (10 atoms, 81 k-points, 5 steps) to 48 s (32 atoms, 35 k-points, 6 steps) on 16 vCPUs (AMD EPYC), summing to 2.2 min.", "r²SCAN single point, 7 runs: from 26 s (2 atoms, 4,508 k-points) to 52 s (4 atoms, 2,240 k-points) on 4 vCPUs (AMD EPYC), summing to 4.4 min.", "r²SCAN single point, 3 runs (cell with vacuum): from 24 s (16 atoms, 140 k-points) to 51 s (32 atoms, 70 k-points) on 16 vCPUs (AMD EPYC), summing to 1.8 min.", "Together these used 1.7 vCPU-hours.", "These runs were for 5 cuts of its faces together."]}}